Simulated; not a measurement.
{"formula": "MnRhGe", "space_group": "Ima2", "property": "relaxed structure and formation energy", "method": {"name": "r²SCAN", "program": "dft", "known_error": "On magnetic metals in our tests, it missed measured formation enthalpies by 0.08 eV per atom and volumes by 2% on average. Its competing phases and elements may have used one too. Put on one zero, their energies agreed within 0.13 meV per atom in nine of ten, but about one magnetic run in fifty ended in another state."}, "notes": ["A learned potential took the relaxation's first steps, and DFT finished it. No distortion of lower symmetry was looked for, except any that an order of spins or orbitals brings, so the crystal may be unstable against one.", "The hull is built from a list of measured and predicted phases of these elements, in the same method. Most of those were relaxed by a learned potential and then loosely by DFT, which in a few left the potential's cell as it was.", "In our tests the cohesive energies of 22 transition metals missed by 0.4 eV per atom on average, and a compound carries its elements' errors in proportion.", "The states at the Fermi level are averaged over about 0.1 eV.", "A label such as Mn1 counts that element's sites, in the structure's order.", "The formation energy is relative to antiferromagnetic δ-Mn (lower in r²SCAN than its usual form), fcc Rh and diamond Ge.", "r²SCAN can give a metal moments that are too large, or that the real one lacks, and can choose the wrong order.", "r²SCAN's large moments on Mn made several metals' volumes over 5% too large in our tests."], "structure": {"cell": {"a": 7.172, "b": 11.254, "c": 6.553}, "sites": [["Mn", "4b", 0.25, 0.0072, 0], ["Mn", "4b", 0.25, 0.2163, 0.3717], ["Mn", "4b", 0.25, 0.6935, 0.8926], ["Rh", "4a", 0, 0, 0.3358], ["Rh", "8c", 0.0301, 0.6281, 0.223], ["Ge", "4b", 0.25, 0.0245, 0.5943], ["Ge", "8c", 0.0043, 0.6672, 0.5917]], "relaxed_in": "r²SCAN", "before_relaxation": {"source": "a measured one from the Crystallography Open Database", "space_group": "Ima2", "cell": {"a": 7.12, "b": 11.34, "c": 6.559}, "sites": [["Mn", "4b", 0.25, 0.0021, 0], ["Mn", "4b", 0.25, 0.2207, 0.3529], ["Mn", "4b", 0.25, 0.7004, 0.8786], ["Rh", "4a", 0, 0, 0.3323], ["Rh", "8c", 0.0295, 0.6236, 0.2022], ["Ge", "4b", 0.25, 0.0253, 0.5877], ["Ge", "8c", 0.006, 0.6675, 0.5775]]}}, "values": {"formation_energy_eV_per_atom": -0.531, "energy_above_hull_meV_per_atom": 0, "cohesive_energy_eV_per_atom": 4.71, "band_gap_eV": 0.0, "states_at_fermi_level_per_eV_per_atom": 0.37, "unenhanced_sommerfeld_coefficient_mJ_per_K2_per_mol_of_atoms": 0.87, "density_g_per_cm3": 8.68, "volume_Å3_per_atom": 14.69, "magnetic_order": "ferromagnetic", "kind_of_order_is_decided_in_this_method": true, "net_moment_μB_per_formula_unit": 4.04, "dimensions_of_bonding": 3, "is_polar": true, "nearest_neighbours_Å": {"Rh–Ge": 2.46, "Mn–Ge": 2.6}, "neighbours": {"Mn1 and Mn2": "5 Ge at 2.60 to 2.71 Å, 6 Rh at 2.84 to 3.21 Å and 1 Mn at 3.22 Å", "Mn3": "5 Ge (2 at 2.66, 2 at 2.70 and 1 at 2.79 Å) and 6 Rh (4 at 2.78 and 2 at 2.85 Å)", "Rh1": "4 Ge (2 at 2.47 and 2 at 2.48 Å), 6 Mn (2 at 2.84, 2 at 2.85 and 2 at 3.03 Å) and 2 Rh at 2.93 Å", "Rh2": "4 Ge (1 at 2.46, 2 at 2.47 and 1 at 2.48 Å), 5 Mn at 2.78 to 3.03 Å and 2 Rh at 2.92 and 2.93 Å", "Ge1": "6 Rh (2 at 2.47 and 4 at 2.48 Å) and 3 Mn (1 at 2.60, 1 at 2.67 and 1 at 2.79 Å)", "Ge2": "3 Rh (1 at 2.46 and 2 at 2.47 Å) and 6 Mn at 2.63 to 2.71 Å"}, "shortest_distances_of_other_pairs_Å": {"Ge–Ge": 3.52}, "lowest_mixture_of_other_formulas": [{"formula": "Rh2MnGe", "space_group": "Fm-3m", "share_of_atoms": 0.5, "formation_energy_eV_per_atom": -0.586, "structure_is_from": "the Materials Project"}, {"formula": "Mn5Ge3", "space_group": "P6_3/mcm", "share_of_atoms": 0.333, "formation_energy_eV_per_atom": -0.193, "structure_is_from": "the Materials Project"}, {"formula": "RhGe", "space_group": "Pnma", "share_of_atoms": 0.167, "formation_energy_eV_per_atom": -0.558, "structure_is_from": "the Materials Project"}], "energy_above_that_mixture_meV_per_atom": -81}, "measured": ["Measured at an unlisted temperature: a = 7.120 Å, b = 11.340 Å and c = 6.559 Å (Venturini et al., Materials Research Bulletin 17, 259, 1982; COD 1535989). The relaxed volume is 0.1% smaller. In the measured cell, the relaxed fractional coordinates put every atom within 0.11 Å of its measured place.", "Measured: volume 14.71 Å³/atom (diffraction)."], "notes_on_the_results": {"notes": ["Another structure of this formula, one from the Materials Project in space group P-62m, lies 3 meV per atom above the crystal, which counts as a tie, and has nearly the same volume.", "The relaxed crystal is itself among the listed phases, one from the Materials Project, and the Materials Project or the COD lists a sample in its space group."]}, "run_times": {"relaxation_and_ground_state": ["r²SCAN single point, 6 runs (18 atoms, spin-polarised): from 21 s (32 k-points) to 2.2 min (180 k-points, light settings) on 4 vCPUs, summing to 8.0 min.", "r²SCAN single point, 22 runs (spin-polarised, light settings): from 20 s (18 atoms, 180 k-points) to 3.3 min (36 atoms, 90 k-points) on 16 vCPUs, summing to 28 min.", "r²SCAN single point, 3 runs (spin-polarised): from 5 s (18 atoms, 384 k-points) to 7 s (72 atoms, 48 k-points, light settings) on one H100 GPU, summing to 17 s.", "r²SCAN relaxation, 2 runs (spin-polarised, 6 steps): 5 s (18 atoms, 144 k-points) and 8 s (36 atoms, 72 k-points) on one H100 GPU.", "r²SCAN single point with band energies (18 atoms, 384 k-points, bands at 153 k-points, spin-polarised): 6 s on one H100 GPU.", "Together these used 8.0 vCPU-hours and 36 s of an H100."]}}